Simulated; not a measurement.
{"formula": "Ra2In2O5", "space_group": "Ima2", "property": "point defect", "of": {"defect": "Sn on In's site", "site": ["In", "4a", 0, 0, 0.4961]}, "method": {"name": "HSE06 supercell at one k-point, with the atoms held where r²SCAN left them after a search in PBEsol, and corrected for its size", "program": "VASP 6.6.1, with our DFT code for the band gap and the permittivities, and pydefect 0.10.1 for the correction", "known_error": "Twenty donors' levels were 0.13 eV from measured ones on average, but the eight deeper than 0.1 eV were 0.3 off and the worst 1.2."}, "notes": ["Charges from +1 to −1 were calculated, in a supercell of 72 atoms whose images lie 9.5 Å apart. There, at one mean-value k-point, away from Γ, VASP relaxed eleven defect structures with PBEsol, and then, with r²SCAN, the best at each charge that the defect held. A relaxation stops, often at its first step in the second functional, once it is predicted to gain under 4 meV more in the first or 8 meV in the second, and that gain is counted. One that runs out of steps may have up to 50 meV left. The size correction (after Kumagai and Oba) uses a static permittivity of 13.5 to 16.4 by axis. Of two sites it is on the one that is lowest at a charge of +1, by 0.18 eV in PBEsol. Its other charges were started only there, and on another site its levels may differ.", "Only the nearest neighbours are listed, so longer bonds may be left out.", "A shallow level's depth isn't the hybrid's own, since the model takes its mass and permittivity from the study in r²SCAN.", "The remaining notes are on the crystal's structure and ground state.", "Nearly all the compounds of Ra from which the hull is built are copies of like elements' compounds, so a missing competing phase is likelier than usual.", "The gap of an oxide of Zn, Cd, In or tetravalent Sn in r²SCAN is often half the real one."], "caution": "Some of these results are doubtful; see the notes after them.", "structure": {"cell": {"a": 16.945, "b": 6.203, "c": 6.092}, "sites": [["Ra", "8c", 0.1112, 0.0101, 0], ["In", "4a", 0, 0, 0.4961], ["In", "4b", 0.25, 0.5599, 0.0163], ["O", "4b", 0.25, 0.6521, 0.3433], ["O", "8c", 0.0064, 0.7459, 0.2497], ["O", "8c", 0.1366, 0.0491, 0.4784]], "relaxed_in": "r²SCAN", "starting_structure": "a guess, made by putting other elements into another crystal's structure, with its cell estimated from like compounds, by learned potentials and a fit to DFT's volumes"}, "values": {"host_band_gap_eV": 1.89, "stable_charges": [1, 0], "transition_levels": [{"charges": "+1/0", "above_valence_band_eV": 1.87, "below_conduction_band_eV": 0.01, "kind": "shallow donor"}]}, "ground_state": {"method": "r²SCAN", "program": "our DFT code", "energy_above_hull_meV_per_atom": 10, "magnetic_order": "none"}, "notes_on_the_results": {"notes": ["VASP then ran HSE06 on two of the defect's structures and on the perfect cell, with the atoms held. Those are the states that were stable in r²SCAN or might become so, and the hybrid hasn't tested any other charge. The valence-band top is the perfect cell's highest level, moved by r²SCAN's step from its k-point to the true top, and the gap of 1.9 eV is HSE06's by our DFT code. These values leave out spin–orbit coupling, which hardly changes the ground state's gap.", "As the Fermi level rises through the gap, the defect's charge goes from +1 to 0. (+1/0) is shallow: no deeper state of its electron was found, and a hydrogen-like model with a calculated band mass of 0.23 free-electron masses binds it by roughly 0.015 eV. No negative state was found to be stable in the gap.", "Counting from the valence-band top, the study from r²SCAN's energies, in the same gap, has (+1/0) shallow, about 0.015 eV from the conduction-band bottom by a hydrogen-like model.", "At a charge of +1, it has 6 O at 2.08 to 2.23 Å, where In had 6 O at 2.17 to 2.34 Å.", "In HSE06 some of the charge is in a band at a charge of 0, so that state is left out.", "At a charge of −1 the extra electrons spread widely from each of the search's usual starting structures that settled in PBEsol, whose conduction band lies too low. So four distorted starting structures were relaxed again at a k-point where that band lies 0.81 eV higher. None gave a settled structure with those electrons localised in the gap. A DX centre isn't ruled out.", "These further numbers aren't settled. A state at a charge of 0 isn't counted, since some of the charge is in a band. If it is counted, then by HSE06's own states, at +1 and 0, (+1/0) lies 0.48 eV inside the conduction band. The energy of so spread an electron depends on the cell. At its one k-point, the perfect crystal's lowest empty level lies 0.82 eV above the conduction-band bottom, and the electron gains up to 0.10 eV by exchange with itself."]}, "run_times": {"this_property": ["Our DFT code, r²SCAN single point (18 atoms, 32 k-points): 44 s on 4 vCPUs (Intel Xeon).", "Our DFT code, HSE06 single point with band energies (18 atoms, 32 k-points, bands at 1 k-point): 2.8 min on 32 vCPUs (Intel Xeon).", "Our DFT code, r²SCAN single point with band energies (18 atoms, 64 k-points, bands at 4 k-points): 84 s on 4 vCPUs (Intel Xeon).", "Our DFT code, r²SCAN DFPT Γ-point phonons, permittivity and Born charges with their ground state (18 atoms, 75 k-points, 192-point k-mesh for the field's response in a reduced basis): 44 min on 16 vCPUs (Intel Xeon).", "pydefect, finite-size charge corrections, 11 runs: 2 to 3 s each on 4 vCPUs, summing to 28 s.", "Its runs, timed or not, include those on the perfect crystal, and the semilocal search for the defect's structures."]}}